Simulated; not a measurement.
{"formula": "ZrFeAl4", "space_group": "Pmma", "property": "magnetic ground state among collinear orders", "method": {"name": "r²SCAN", "program": "dft", "known_error": "On metals of V to Ni other than oxides and halides in our tests, it told rightly whether a magnet has a net moment or is an antiferromagnet in 82 of 96, made strong magnets' net moments 14% too large on average, and gave moments to 13 of 22 that have no magnetic order. Its competing phases and elements may have used any of our builds. Put on one zero, their energies agreed within 0.13 meV per atom in nine of ten, but about one magnetic run in fifty ended in another state."}, "notes": ["The moments are spins alone, and a site's is that within a sphere whose radius is about 0.4 of its atom's shortest bond.", "r²SCAN puts the magnetic metals Cr, Fe and Co too low in energy beside many of their compounds, so one that has been made can seem unstable, most of all where that element is among its competing phases.", "Plain r²SCAN's moments in the antiferromagnetic metals that we tested were about right where the measured ones are large, but 1 to 2 μB too high where those are about 2 μB or less. Plain r²SCAN also gives moments, small or large, to many metals that have no magnetic order."], "structure": {"cell": {"a": 7.437, "b": 3.938, "c": 6.49}, "sites": [["Zr", "2e", 0.25, 0, 0.3841], ["Fe", "2e", 0.25, 0, 0.7913], ["Al", "2a", 0, 0, 0], ["Al", "2f", 0.25, 0.5, 0.0436], ["Al", "4j", 0.0656, 0.5, 0.6864]], "relaxed_in": "r²SCAN", "starting_structure": "a calculated one from the Alexandria database"}, "values": {"magnetic_order": "antiferromagnetic", "kind_of_order_is_decided_in_this_method": true, "net_moment_μB_per_formula_unit": 0.0, "site_moments_μB": {"Fe": [1.05, -1.05]}}, "ground_state": {"method": "r²SCAN", "program": "dft", "energy_above_hull_meV_per_atom": 131}, "notes_on_the_results": {"notes": ["Spins are opposed in all of the Fe–Fe pairs at 3.94 Å and in none at 4.60 Å. The spins form alternating (010) layers, 3.9 Å apart.", "This is the lowest state found from eight collinear starts. With the two compared states relaxed and with the full k-points, this state lies 15.6 meV per Fe below the state without moments."]}}